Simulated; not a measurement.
{"formula": "BeO", "space_group": "P6_3mc", "property": "the optical frequencies, with the atoms that move in each", "method": {"name": "lattice dynamics at Γ, starting from the crystal as relaxed in B3LYP", "program": "our DFT code", "run_in": "B3LYP", "as_run": ["Our DFT code calculated the vibrations at Γ by perturbation theory in B3LYP, for the relaxed crystal."], "in_general": "The harmonic frequencies at the zone centre of the primitive cell are calculated in the ground state's own method and magnetic order, for a metal or an insulator. They leave out the longitudinal shift, anharmonicity and the rest of the zone, so they can't show that a crystal is stable. Against 15 or more crystals' measurements, r²SCAN's and HSE06's highest frequency was typically 2 or 3% off, more if soft. Our DFT code gives the force constants, or VASP the forces on displaced atoms, from which our own scripts take them. The scripts impose the crystal's symmetry and the acoustic sum rule, and find the modes."}, "notes": ["Our DFT code calculated the vibrations at Γ by perturbation theory in B3LYP, for the relaxed crystal."], "values": {"lowest_optical_vibration_at_Γ_in_cm⁻¹": 347, "highest_vibration_at_Γ_without_the_longitudinal_shift_in_cm⁻¹": 898}, "structure": {"cell": {"a": 2.699, "c": 4.384}, "sites": [["Be", "2b", "1/3", "2/3", 0], ["O", "2b", "1/3", "2/3", 0.3777]], "relaxed_in": "B3LYP", "starting_structure": "a measured one from the Crystallography Open Database"}, "notes_on_the_results": {"notes": ["Optical vibrations at Γ in cm⁻¹, each with the element that has the largest share of its kinetic energy: 347 (×2, 68% O), 673 (×2, 68% Be), 677 (64% Be), 717 (90% O), 719 (×2, 64% Be), 898 (90% Be). In a polar crystal these are the transverse frequencies.", "Each element's frequency in cm⁻¹, if one of its atoms moved in every primitive cell, all in step, with the other atoms held, as a root mean square over sites and directions: Be 635 and O 506. That leaves out the forces between an atom and its own copies, the nearest 2.7 Å away, so an atom that moved alone could be far faster. The root mean square of all the frequencies at Γ, with the three acoustic ones as zero, is 574 cm⁻¹."]}, "run_times": {"this_calculation": ["Our DFT code, B3LYP DFPT Γ-point phonons with their ground state (4 atoms, 486 k-points): 40 s on 16 vCPUs (Intel Xeon)."]}}